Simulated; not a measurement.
{"conductor": "NiSi (MnP type)", "space_group": "Pnma (62)", "shape": "a free-standing (100) film with both faces ending in Si that, as cut, lies 0.87 Å above the next layer, of Ni", "atoms_in_the_bare_cut's_repeat": "Ni6Si6", "cover_on_the_upper_face": "O", "nominal_thickness_nm_at_r²SCAN's_lattice": 0.77, "series": ["The (100) films of NiSi (MnP type) with both faces ending in Si that, as cut, lies 0.87 Å above the next layer, of Ni, with O on the upper face", "Covers on the 0.77 nm (100) film of NiSi (MnP type) with both faces ending in Si that, as cut, lies 0.87 Å above the next layer, of Ni"], "about": "The ballistic conductance counts the channels that are open along the current, with the atoms at rest. It's the most that this perfect periodic structure could pass, with ideal contacts, and isn't a resistivity: a real line conducts far less once it's longer than a mean free path, and roughness can scatter its surface's states most.", "method": "Plane-wave PAW DFT in VASP, in r²SCAN, PBEsol and RPBE, at 450 eV, with the datasets O, Si and Ni, about 13 Å of vacuum and no dipole correction. The structure is r²SCAN's, and in PBEsol and RPBE it's scaled evenly to that method's own bulk volume, without being relaxed again. The self-consistent run, which gives the work function, has a Gaussian smearing of 0.06 eV, and k-points that span 60 Å or more. In its fixed potential we took the bands and their slopes at 926 k-points in r²SCAN, on a mesh that is 3 times as fine near the Fermi level. Our own script then continued each level linearly across its cell of that mesh, found the chemical potential at 300 K, and averaged the number of open channels over the electrons' energies. The bulk's values are calculated likewise, along the same direction. The nominal thickness is that of a layer that holds the conductor's atoms at the bulk's mean volume for an atom. The adsorption energy is over the bare film and half of a molecule of O2, at 0 K and with no zero-point energy, so a negative one binds. 1 fΩ m² is 10⁻¹⁵ Ω m², and one quantum is 77.5 µS.", "structure_found_by": "It's a flat cut through the crystal. It keeps r²SCAN's bulk lattice along its plane, in the shortest repeat. PBEsol relaxed all its atoms, both as cut and from a shaken start with no symmetry. The shaken one ended no lower, to within 5 meV, so r²SCAN then relaxed the other. Longer repeats and other packings weren't searched, so it needn't be the lowest form, and a real film might reconstruct or break up. One O atom in each repeat was then set on the upper face at 6 places in turn, and the whole film was shaken and relaxed in PBEsol. Those ended up to 1.36 eV apart, and r²SCAN relaxed the lowest, in any symmetry that it nearly had and that cost it no energy. Other coverages, other orders and starts beneath the face weren't tried. The cover has one atom in each repeat of the bare film, or 5.4 per nm². It's perfectly ordered, so it changes the bands but scatters nothing. Its atoms lie 3.3 Å apart, in rows that are 5.6 Å apart and run at 0° to [010] and 90° to [001]. r²SCAN's relaxation has 0.1 eV of smearing, and k-points that span 40 Å or more. With those it also tried a start with parallel moments and one with mixed signs. No moment of 0.1 μB stayed that lowers the cell by 3 meV, so the final runs start with no spin.", "tests": "Our sums gave free electrons' exact conductance within 1% in one, two and three dimensions, but they can miscount at a node or a small gap, usually upwards, unless the mesh there is very fine. Several metals' bulk conductances are within about 1% of those that a second code, our DFT code, gave by another method, and CoSi's and CuAl2's within 3%. A finer mesh moved most tested bulks' by at most about 1%. In seven films, of Cu, Ru, Mo, NiAl, MoP, CoSi and NbAs, a cutoff of 600 eV, 5 Å more vacuum, denser k-points or a finer mesh for the bands moved r²SCAN's conductance by at most 1.1%, its excess energy by 0.4% and its work function by 0.03 eV (0.7%). ", "lab_check": "The conductance hasn't been checked against measurements. The work functions missed our check, on 24 clean faces of ten elements, in films of 1.5 nm or more, against Derry, Kern and Worth's recommended values (as arXiv:1902.07811 quotes them). On average r²SCAN's were 0.28 eV (5.9%) off, PBEsol's 0.20 eV (4.2%) and RPBE's 0.41 eV (8.7%), mostly too low, where our mark was 5%. Their changes between faces were 38 to 43% off, against a mark of 35%, though about 89% had the right sign.", "results": {"r²SCAN": {"ballistic_conductance_along": {"[010]": {"in_quanta_of_2e2_over_h_per_nm_of_width": 6.52, "per_area_of_the_cross_section_per_fOhm_m2": 0.659, "the_bulk's_per_fOhm_m2": 0.566, "over_the_bulk's": 1.16, "over_the_bare_film's": 1.01, "quanta_with_the_chemical_potential_shifted_by_eV": {"-0.2": 6.99, "-0.1": 7.31, "+0.1": 6.1, "+0.2": 5.84}, "conductivity_over_the_bulk's_if_all_states_had_one_lifetime": 0.803}, "[001]": {"in_quanta_of_2e2_over_h_per_nm_of_width": 3.3, "per_area_of_the_cross_section_per_fOhm_m2": 0.333, "the_bulk's_per_fOhm_m2": 0.502, "over_the_bulk's": 0.662, "over_the_bare_film's": 0.834, "quanta_with_the_chemical_potential_shifted_by_eV": {"-0.2": 2.82, "-0.1": 3.26, "+0.1": 3.15, "+0.2": 3.05}, "conductivity_over_the_bulk's_if_all_states_had_one_lifetime": 0.314}}, "density_of_states_at_the_chemical_potential_per_eV_and_atom_of_the_conductor": 0.388, "the_bulk's_density_of_states": 0.248, "mean_of_the_two_faces'_work_functions_eV": 5.48, "adsorption_energy_eV_per_atom": -3.25}, "PBEsol": {"lengths_scaled_by": 0.9976, "ballistic_conductance_along": {"[010]": {"in_quanta_of_2e2_over_h_per_nm_of_width": 6.54, "per_area_of_the_cross_section_per_fOhm_m2": 0.662, "the_bulk's_per_fOhm_m2": 0.577, "over_the_bulk's": 1.15, "over_the_bare_film's": 1.0, "quanta_with_the_chemical_potential_shifted_by_eV": {"-0.2": 6.96, "-0.1": 7.23, "+0.1": 6.1, "+0.2": 5.9}, "conductivity_over_the_bulk's_if_all_states_had_one_lifetime": 0.767}, "[001]": {"in_quanta_of_2e2_over_h_per_nm_of_width": 3.38, "per_area_of_the_cross_section_per_fOhm_m2": 0.342, "the_bulk's_per_fOhm_m2": 0.511, "over_the_bulk's": 0.67, "over_the_bare_film's": 0.841, "quanta_with_the_chemical_potential_shifted_by_eV": {"-0.2": 2.89, "-0.1": 3.29, "+0.1": 3.19, "+0.2": 3.13}, "conductivity_over_the_bulk's_if_all_states_had_one_lifetime": 0.314}}, "density_of_states_at_the_chemical_potential_per_eV_and_atom_of_the_conductor": 0.412, "the_bulk's_density_of_states": 0.258, "mean_of_the_two_faces'_work_functions_eV": 5.42, "adsorption_energy_eV_per_atom": -3.14}, "RPBE": {"lengths_scaled_by": 1.0158, "ballistic_conductance_along": {"[010]": {"in_quanta_of_2e2_over_h_per_nm_of_width": 6.3, "per_area_of_the_cross_section_per_fOhm_m2": 0.626, "the_bulk's_per_fOhm_m2": 0.563, "over_the_bulk's": 1.11, "over_the_bare_film's": 0.995, "quanta_with_the_chemical_potential_shifted_by_eV": {"-0.2": 6.74, "-0.1": 6.92, "+0.1": 5.97, "+0.2": 5.75}, "conductivity_over_the_bulk's_if_all_states_had_one_lifetime": 0.753}, "[001]": {"in_quanta_of_2e2_over_h_per_nm_of_width": 3.38, "per_area_of_the_cross_section_per_fOhm_m2": 0.336, "the_bulk's_per_fOhm_m2": 0.49, "over_the_bulk's": 0.686, "over_the_bare_film's": 0.891, "quanta_with_the_chemical_potential_shifted_by_eV": {"-0.2": 2.97, "-0.1": 3.4, "+0.1": 3.16, "+0.2": 3.06}, "conductivity_over_the_bulk's_if_all_states_had_one_lifetime": 0.328}}, "density_of_states_at_the_chemical_potential_per_eV_and_atom_of_the_conductor": 0.406, "the_bulk's_density_of_states": 0.276, "mean_of_the_two_faces'_work_functions_eV": 5.27, "adsorption_energy_eV_per_atom": -2.8}}, "agreement_on_the_conductance_per_area": {"[010]": {"range_across_methods_as_percent_of_their_mean": 6, "it_is": "above the bulk's in every method"}, "[001]": {"range_across_methods_as_percent_of_their_mean": 3, "it_is": "below the bulk's in every method"}}, "inside_the_film": {"about": "In r²SCAN. The shares of the conductance along [010] weigh each state by its projections on the atoms' spheres, which favour d orbitals.", "layers": 12, "spacings_of_the_top_layers_in_the_bulk_and_here_A": [[0.876, 0.945], [0.08, 0.109], [0.876, 0.857]], "the_cover": {"atoms_per_nm2": 5.4, "height_over_the_conductor's_highest_atom_A": 0.76, "bonds_within_1.25_times_its_shortest_A": {"Si": [1.59], "Ni": [1.92]}, "percent_of_the_conductance": 3.0}, "percent_of_the_conductance_by_layer_from_the_top": [["Si", 1.5], ["Ni", 17.4], ["Ni", 10.5], ["Si", 4.0], ["Si", 2.0], ["Ni", 11.6], ["Ni", 10.7], ["Si", 3.2], ["Si", 2.7], ["Ni", 13.2], ["Ni", 15.7], ["Si", 4.4]]}, "structure_in_r²SCAN": {"repeat_A": [[3.3378, 0.0, 0.0], [0.0, 5.5713, 0.0]], "currents'_directions": {"[010]": [1.0, 0.0, 0.0], "[001]": [0.0, 1.0, 0.0]}, "atoms_A": [["Si", 2.5, 5.145, 7.615], ["Ni", 2.5, 1.777, 8.408], ["Ni", 0.831, 3.881, 8.493], ["Si", 0.831, 0.599, 9.261], ["Si", 2.5, 3.335, 10.049], ["Ni", 2.5, 1.166, 10.974], ["Ni", 0.831, 4.663, 11.001], ["Si", 0.831, 2.478, 11.917], ["Si", 2.5, 5.161, 12.638], ["Ni", 2.5, 1.744, 13.494], ["Ni", 0.831, 3.968, 13.603], ["Si", 0.831, 0.691, 14.548], ["O", 0.831, -0.711, 15.305]]}, "run_times": ["r²SCAN relaxation of a bulk crystal, in VASP, 2 runs (8 atoms): 88 to 351 s each on 16 vCPUs (AMD EPYC).", "r²SCAN bands of a bulk crystal, in VASP (8 atoms): 718 s on 32 vCPUs (AMD EPYC).", "PBEsol relaxation of a bulk crystal, in VASP, which ended unfinished (8 atoms): 273 s on 16 vCPUs (AMD EPYC).", "PBEsol relaxation of a bulk crystal, in VASP (8 atoms): 122 s on 16 vCPUs (AMD EPYC).", "PBEsol bands of a bulk crystal, in VASP (8 atoms): 364 s on 32 vCPUs (AMD EPYC).", "RPBE relaxation of a bulk crystal, in VASP, which ended unfinished (8 atoms): 314 s on 16 vCPUs (AMD EPYC).", "RPBE relaxation of a bulk crystal, in VASP (8 atoms): 87 s on 16 vCPUs (AMD EPYC).", "RPBE bands of a bulk crystal, in VASP (8 atoms): 421 s on 32 vCPUs (AMD EPYC).", "PBEsol relaxation of a film, in VASP, 9 runs (12 to 13 atoms): 75 to 2,012 s each on 16 vCPUs (AMD EPYC).", "r²SCAN relaxation of a film, in VASP, 2 runs (12 to 13 atoms): 531 to 651 s each on 16 vCPUs (AMD EPYC).", "r²SCAN single point of a film, in VASP, 5 runs (12 to 13 atoms): 567 to 827 s each on 16 vCPUs (AMD EPYC, Intel Xeon).", "r²SCAN bands of a film, in VASP, 2 runs (12 to 13 atoms): 5,730 to 9,360 s each on 16 vCPUs (AMD EPYC).", "r²SCAN single point of a bulk crystal, in VASP (8 atoms): 217 s on 16 vCPUs (Intel Xeon).", "PBEsol bands of a film, in VASP, 2 runs (12 to 13 atoms): 3,205 to 4,458 s each on 16 vCPUs (AMD EPYC).", "PBEsol single point of a bulk crystal, in VASP (8 atoms): 86 s on 16 vCPUs (Intel Xeon).", "RPBE bands of a film, in VASP, 2 runs (12 to 13 atoms): 2,053 to 4,388 s each on 16 vCPUs (AMD EPYC, Intel Xeon).", "RPBE single point of a bulk crystal, in VASP (8 atoms): 93 s on 16 vCPUs (Intel Xeon).", "PBEsol relaxation of a film, in VASP, which ended unfinished (13 atoms): 2,206 s on 16 vCPUs (AMD EPYC).", "r²SCAN relaxation of a molecule, in VASP, 2 runs (2 atoms): 24 to 63 s each on 16 vCPUs (AMD EPYC).", "r²SCAN single point of a molecule, in VASP (2 atoms): 34 s on 16 vCPUs (AMD EPYC).", "PBEsol single point of a film, in VASP (12 atoms): 178 s on 16 vCPUs (Intel Xeon).", "PBEsol relaxation of a molecule, in VASP, 2 runs (2 atoms): 14 to 30 s each on 16 vCPUs (AMD EPYC).", "PBEsol single point of a molecule, in VASP (2 atoms): 14 s on 16 vCPUs (AMD EPYC).", "RPBE single point of a film, in VASP (12 atoms): 347 s on 16 vCPUs (AMD EPYC).", "RPBE relaxation of a molecule, in VASP, 2 runs (2 atoms): 17 to 28 s each on 16 vCPUs (AMD EPYC).", "RPBE single point of a molecule, in VASP (2 atoms): 13 s on 16 vCPUs (AMD EPYC)."]}